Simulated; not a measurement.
{"formula": "CsBa2Co2F11", "space_group": "I-4m2", "property": "altermagnetism and spin splitting", "method": {"name": "r²SCAN+U (U = 2.3 eV on Co)", "program": "dft", "known_error": "Its classing of a given order agreed with a second analysis for all 137 antiferromagnets in our tests, and r²SCAN overstated the largest splitting by 40% in the one metal that we set against photoemission (Yang et al., arXiv:2405.12575)."}, "notes": ["An element's sites are numbered as they come in the structure.", "The remaining notes are on the crystal's structure and ground state.", "In our tests on five chlorides and bromides, the gap in r²SCAN with a U was up to 1.5 eV too narrow. We have tested no fluoride, whose gap may be several eV too narrow.", "r²SCAN+U can choose the wrong magnetic order, or give one to a crystal that really has none.", "With a U, an order of the d orbitals can distort a crystal far more than it really does."], "structure": {"cell": {"a": 5.939, "c": 15.53}, "sites": [["Cs", "2a", 0, 0, 0], ["Ba", "2c", 0, 0.5, 0.25], ["Ba", "2d", 0, 0.5, 0.75], ["Co", "4e", 0, 0, 0.3762], ["F", "2b", 0, 0, 0.5], ["F", "4e", 0, 0, 0.2498], ["F", "16j", 0.2232, 0.2278, 0.3665]], "relaxed_in": "r²SCAN+U (U = 2.3 eV on Co)", "starting_structure": "a calculated one, made by putting other elements into a structure from the Materials Project or the Crystallography Open Database and relaxing it with the learned potential PET-OMat"}, "values": {"is_altermagnet": true, "largest_spin_moment_within_a_sphere_μB": 3.13, "wave_type": "d", "mean_splitting_in_the_top_1_eV_of_filled_states_eV": 0.01, "mean_splitting_in_the_bottom_1_eV_of_empty_states_eV": 0.007, "largest_splitting_in_those_filled_states_eV": 0.068, "is_clearly_below_other_sorts_of_order": true, "best_other_order_less_best_altermagnet_meV_per_magnetic_atom": 0.5}, "ground_state": {"method": "r²SCAN+U", "program": "dft", "energy_above_hull_meV_per_atom": 0, "magnetic_order": "antiferromagnetic"}, "notes_on_the_results": {"notes": ["In the calculated order, spins are opposed in all of the Co–Co pairs at 3.85 Å. The real crystal's pattern can be another.", "It is an altermagnet, of d-wave type. No translation or inversion takes one spin's atoms to the other's, but a fourfold rotoinversion does. So the two spins' bands are split, with a sign that changes across two surfaces through Γ. Of the orders that were searched, the best that isn't an altermagnet lies 29 meV per Co higher. An order that alternates from cell to cell is no altermagnet. For each of the 3 distinct ways to double the cell, the one that is most like this order was also run, with no atom moved from this order's own relaxed structure. The lowest of those, which alternates across the (110) planes, lies 0.5 meV per Co higher. The energy that is given for the best other order counts the lowest of the doubled cells too.", "The splittings leave out spin–orbit coupling, and are between each band and the same band of the other spin at its k-point. A mean splitting is over a mesh of 251 k-points that is skewed to keep off the planes where symmetry allows no splitting. The largest splitting found in the top 1 eV of the filled states is 0.068 eV, between −0.09 and −0.02 eV from the valence top, at a point near k = (0.4, 0, 1). Bands are paired in order of energy, which understates a splitting where they cross. Here k is in the reciprocal axes of the conventional cell.", "Its class and wave type belong to the distorted crystal, and can be others in space group I4/mmm, with which the relaxation began.", "The remaining notes are on the crystal's structure and ground state.", "The crystal's structure is within 0.1 Å of space group I4/mmm.", "The crystal's relaxation began in space group I4/mmm with 16 atoms in the primitive cell, and didn't keep that symmetry."]}, "run_times": {"this_property": ["r²SCAN+U single point with band energies (16 atoms, 147 k-points, bands at 125 k-points, spin-polarised): 58 s on 16 vCPUs (Intel Xeon).", "r²SCAN+U single point, 4 runs (spin-polarised): from 18 s (16 atoms, 72 k-points) to 67 s (32 atoms, 36 k-points) on 16 vCPUs (Intel Xeon), summing to 2.5 min.", "Together these used 55 vCPU-minutes."]}}